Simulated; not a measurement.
{"formula": "Sc8Ti", "space_group": "I4/mmm", "property": "electric field gradients and quadrupole couplings", "method": {"name": "r²SCAN", "program": "dft", "known_error": "In our tests on 74 crystals, none a known magnet or with a U, 83 quadrupole couplings lay typically 10% from the measured ones, but small ones can be far off, and in four salts with nearly degenerate d orbitals Fe's Mössbauer splittings were mostly 1.6 to 3 times too large."}, "notes": ["The gradients are for atoms at rest. Vzz is the tensor's principal value of largest size. A coupling is the size of eQVzz/h, for the isotope's tabulated quadrupole moment Q (Stone, IAEA, INDC(NDS)-0833, 2021). A site's number counts its element's sites in the structure's order.", "The gradients are those of the magnetic state, whose order, uneven filling of the orbitals or slight distortion can give a site a gradient or an asymmetry that the structure's symmetry forbids. Where it makes a site's atoms differ, the largest is given. An NQR line leaves out the hyperfine field of that order, which would split it.", "The remaining notes are on the crystal's structure and ground state.", "r²SCAN can give a metal moments that are too large, or that the real one lacks, and can choose the wrong order."], "caution": "Some of these results are doubtful; see the notes after them.", "values": {"sites": {"Sc1": {"Vzz_1e21_V_per_m2": 0.64, "asymmetry": 0.5, "Vzz_axis": "at right angles to c", "isotope": "45Sc", "quadrupole_coupling_size_MHz": 3.42, "highest_NQR_line_MHz": 0.714}, "Sc2": {"Vzz_1e21_V_per_m2": -0.2, "asymmetry": 0.12, "Vzz_axis": "at right angles to c (along its bonds to Sc and Ti)", "isotope": "45Sc", "quadrupole_coupling_size_MHz": 1.05, "highest_NQR_line_MHz": 0.224}, "Ti": {"Vzz_1e21_V_per_m2": -1.03, "asymmetry": 0.0, "isotope": "49Ti", "quadrupole_coupling_size_MHz": 6.14, "highest_NQR_line_MHz": 1.31}}}, "structure": {"cell": {"a": 9.683, "c": 4.664}, "sites": [["Sc", "8h", 0.337, 0.337, 0], ["Sc", "8i", 0.3318, 0, 0], ["Ti", "2a", 0, 0, 0]], "relaxed_in": "r²SCAN", "starting_structure": "a calculated one from the Alexandria database"}, "ground_state": {"method": "r²SCAN", "program": "dft", "energy_above_hull_meV_per_atom": 104, "magnetic_order": "ferrimagnetic"}, "notes_on_the_results": {"notes": ["At Ti, a coarser mesh of k-points may change the gradient by up to a quarter, or by 0.04 × 10²¹ V/m² where it is small."]}, "run_times": {"this_property": ["r²SCAN single point with electric field gradients, 2 runs (9 atoms, spin-polarised): 45 s (1,029 k-points) and 79 s (2,187 k-points) on 16 vCPUs (AMD EPYC)."]}}